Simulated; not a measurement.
{"formula": "Sn2S3", "space_group": "Pnma", "property": "relaxed structure and ground state", "method": {"name": "r²SCAN+D4", "program": "dft", "in_general": "The crystal is relaxed with density functional theory in a plane-wave PAW code, using r²SCAN+D4, with spin. That is r²SCAN, a meta-GGA functional, with the D4 correction for dispersion forces. DFT starts from a learned potential's guess (PET-MAD or PET-OMat) where that lies near the starting structure, and from the starting structure too where the guess goes far. A few collinear magnetic orders are tried wherever a moment survives, and the relaxation keeps the starting symmetry unless such an order lowers it. All this is at 0 K, for perfectly ordered crystals, without zero-point energy, spin–orbit coupling or a Hubbard U. D4 adds an attraction between pairs of atoms, whose strength goes by their elements, their numbers of neighbours and their estimated charges, and a term for triples. For many elements the pairs' strength can change abruptly with the number of neighbours, which put steps of up to 40 meV per atom in the energies of their measured crystals as we scaled the cells. Such steps turned up with Be, Na, Mg, K, Ca, Cr, Mn, Fe, Co, Ni, Rb, Sr, Tc, Ru, Pd, In, Sn, Cs, Ba, Eu, Re, Os, Tl and Pb, though seldom with some of them. Smaller ones, of up to about 7 meV per atom, also turned up with some of the other elements, most often Mo and W."}, "notes": ["The dispersion term of r²SCAN+D4 can change abruptly with an atom's number of neighbours. As we scaled measured crystals' cells, this put steps of up to 7 meV per atom in the energies of some with Sn. We didn't check this crystal or its elements' references for such a step. One could make its cell and energy wrong."], "structure": {"cell": {"a": 9.013, "b": 3.764, "c": 14.313}, "sites": [["Sn", "4c", 0.0248, 0.25, 0.1671], ["Sn", "4c", 0.1607, 0.25, 0.5518], ["S", "4c", 0.0215, 0.25, 0.3952], ["S", "4c", 0.1652, 0.25, 0.9981], ["S", "4c", 0.282, 0.25, 0.71]], "relaxed_in": "r²SCAN+D4", "starting_structure": "a measured one from the Crystallography Open Database", "before_relaxation": {"space_group": "Pnma", "cell": {"a": 8.878, "b": 3.751, "c": 14.02}, "sites": [["Sn", "4c", 0.0149, 0.25, 0.1694], ["Sn", "4c", 0.1649, 0.25, 0.552], ["S", "4c", 0.0195, 0.25, 0.3936], ["S", "4c", 0.1612, 0.25, 0.9952], ["S", "4c", 0.2863, 0.25, 0.7125]]}}, "values": {"volume_Å3_per_atom": 24.28, "density_g_per_cm3": 4.56, "formation_energy_eV_per_atom": -0.518, "band_gap_eV": 0.93, "least_direct_gap_eV": 1.02, "magnetic_order": "none"}, "measured": ["Measured at an unlisted temperature: a = 8.878 Å, b = 3.751 Å and c = 14.020 Å (Kniep et al., Acta Crystallographica B, 1982; COD 9011236). The relaxed volume is 4.0% larger. In the measured cell, the relaxed fractional coordinates put every atom within 0.10 Å of its measured place."], "notes_on_the_results": {"notes": ["Relaxed Sn₂S₃: space group Pnma, 20 atoms in the primitive cell, 24.28 Å³ per atom, 4.56 g/cm³", "Neighbours: Sn1 has 4 S (2 at 2.64, 1 at 2.73 and 1 at 3.26 Å) [SnS₄, all to one side, with angles of 77, 84, 91 and 153°; 2 more S at 3.47 Å]. Sn2 has 6 S (1 at 2.52, 3 at 2.57 and 2 at 2.61 Å) [SnS₆ octahedron, angles 87 to 94°]. S1 has 4 Sn (1 at 2.57, 2 at 2.61 and 1 at 3.26 Å). S2 has 3 Sn (2 at 2.57 and 1 at 2.73 Å). S3 has 3 Sn (1 at 2.52 and 2 at 2.64 Å). The shortest Sn–Sn distance is 3.76 Å.", "The strongest bonds, judged by their lengths, form chains, and the shortest contact between those is Sn–S at 3.26 Å.", "Formation energy: −0.518 eV per atom, from grey Sn (space group Fd-3m) and orthorhombic S₈ (space group Fddd).", "Magnetism: no moments survive from a start with parallel spins.", "Band gap (r²SCAN+D4): 0.93 eV, indirect, from a point near k = (0.13, 0, 0) to the zone-boundary point k = (0.5, 0, 0.5). The least direct gap is 1.02 eV, at a point near k = (0.07, 0, 0.39). Here k is in the reciprocal axes of the conventional cell."]}, "run_times": {"this_calculation": ["r²SCAN+D4 single point (20 atoms, 20 k-points, spin-polarised): 40 s on 4 vCPUs (Intel Xeon).", "r²SCAN+D4 relaxation, 2 runs (20 atoms): 14 s (20 k-points, 9 steps) and 14 s (84 k-points, 2 steps) on 16 vCPUs (Intel Xeon).", "r²SCAN+D4 single point with band energies, 3 runs (20 atoms, 48 k-points): from 7 s (bands at 34 k-points) to 41 s (bands at 85 k-points) on 16 vCPUs, summing to 58 s.", "r²SCAN+D4 single point with band energies (20 atoms, 48 k-points, bands at 9 k-points): 26 s on 4 vCPUs (Intel Xeon).", "Together these used 27 vCPU-minutes."]}}